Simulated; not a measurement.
{"formula": "LaMg2SnGe", "space_group": "I4mm", "property": "Mössbauer parameters", "of": {"nucleus": "119Sn"}, "method": {"name": "r²SCAN", "program": "dft", "known_error": "In our tests its isomer shifts missed 27 measured ones by 0.12 mm/s on average, and its splittings were typically a quarter off, and too large for tin(II)."}, "notes": ["The parameters are for atoms at rest. Velocities are for the γ ray of 23.87 keV. The splitting has the sign of eQVzz, for the excited level's tabulated quadrupole moment Q of −132 mb (Stone, IAEA, INDC(NDS)-0833, 2021).", "The isomer shift is against CaSnO₃ or SnO₂, from the density at the nucleus by a straight line that is fitted to the measured shifts of 27 sites. How well it ranks similar crystals hasn't been tested.", "Spin–orbit coupling is left out, which can move the gradients at and beside Sn. In our tests it moved some heavy elements' by next to nothing, and Bi's in Bi₂Se₃ by over half."], "structure": {"cell": {"a": 4.479, "c": 12.239}, "sites": [["La", "2a", 0, 0, 0], ["Mg", "4b", 0, 0.5, 0.24], ["Sn", "2a", 0, 0, 0.3884], ["Ge", "2a", 0, 0, 0.611]], "relaxed_in": "r²SCAN", "starting_structure": "a calculated one from the Open Quantum Materials Database"}, "values": {"sites": {"Sn": {"isomer_shift_mm_per_s": 1.93, "quadrupole_splitting_mm_per_s": -1.48, "Vzz_1e21_V_per_m2": 17.9, "asymmetry": 0, "Vzz_axis": "along c (towards a neighbouring Ge)"}}}, "ground_state": {"method": "r²SCAN", "program": "dft", "energy_above_hull_meV_per_atom": 44, "magnetic_order": "none"}, "notes_on_the_results": {"notes": ["By Löwdin's projections, Sn's valence shell holds 1.52 s and 3.61 p electrons, of which the p orbital along the axis of Vzz holds 1.04 electrons, and the two across it 1.29 each on average. These counts move charge from anions to cations, so they compare only between sites with like neighbours, and to about 0.03 electron. In our tests such counts followed large changes of a gradient, but not always those of about 10%. In a few test crystals an s electron was worth about +3.6 mm/s of shift, and a p electron −0.4."]}, "run_times": {"this_property": ["r²SCAN single point with electric field gradients, 2 runs (5 atoms): 21 s (1,600 k-points) and 36 s (3,200 k-points) on 4 vCPUs (AMD EPYC).", "r²SCAN single point (5 atoms, 800 k-points): 17 s on 4 vCPUs (AMD EPYC).", "Together these used 4.9 vCPU-minutes."]}}